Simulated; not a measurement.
{"formula": "Ca2SnO4", "space_group": "Imma", "property": "Bader charges", "method": {"name": "r²SCAN, with Bader's analysis of the density", "program": "our DFT code", "known_error": "In our tests on over 100 crystals, our DFT code's and VASP's mean charges of an element differed by 0.01 e in the median, and by about 0.3 e at most, in perchlorates, where our DFT code's match a calculation with all the electrons."}, "notes": ["A Bader charge is not an oxidation state: in a salt it's usually smaller, and in an alloy it also counts how the atoms share the space.", "Our own script averages the atoms' charges, and gives any maximum of the density on a bond between two like atoms of a non-metal or metalloid to those atoms.", "The values leave out spin–orbit coupling.", "The remaining notes are on the crystal's structure and ground state.", "The gap in r²SCAN is typically 20 to 30% too narrow, by our tests."], "values": {"mean_charges_e": {"Ca": 1.58, "Sn": 2.49, "O": -1.41}, "mean_basin_volumes_Å3": {"Ca": 12.9, "Sn": 10.5, "O": 16.5}}, "structure": {"cell": {"a": 6.474, "b": 6.645, "c": 9.523}, "sites": [["Ca", "4a", 0, 0, 0], ["Ca", "4e", 0, 0.25, 0.6114], ["Sn", "4c", 0.25, 0.25, 0.25], ["O", "8h", 0, 0.0373, 0.2486], ["O", "8i", 0.24, 0.25, 0.0364]], "relaxed_in": "r²SCAN", "starting_structure": "a guess, made by putting other elements into another crystal's structure, and relaxing or resizing it with learned potentials"}, "ground_state": {"method": "r²SCAN", "program": "our DFT code", "energy_above_hull_meV_per_atom": 77, "magnetic_order": "none"}, "notes_on_the_results": {"notes": ["The remaining notes are on the crystal's structure and ground state.", "The crystal lies 77 meV per atom above another structure of this formula, a measured one (COD 1529022) in space group Pbam."]}, "run_times": {"this_property": ["Our DFT code, r²SCAN single point with Bader charges (14 atoms, 200 k-points): 18 s on 4 vCPUs (AMD EPYC)."]}}